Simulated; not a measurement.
{"formula": "Ba3InAlGe2", "space_group": "Imm2", "property": "electric field gradients and quadrupole couplings", "method": {"name": "r²SCAN", "program": "dft", "known_error": "In our tests on 74 crystals, 83 quadrupole couplings of various elements lay typically 10% from the measured ones, and within 25% four times in five, though small ones can be far off."}, "notes": ["The gradients are for atoms at rest. Vzz is the tensor's principal value of largest size. A coupling is the size of eQVzz/h, for the isotope's tabulated quadrupole moment Q (Stone, IAEA, INDC(NDS)-0833, 2021). A site's number counts its element's sites in the structure's order.", "Spin–orbit coupling is left out, which can move the gradients at and beside In. In our tests it moved some heavy elements' by next to nothing, and Bi's in Bi₂Se₃ by over half."], "caution": "Some of these results are doubtful; see the notes after them.", "values": {"sites": {"Ba1": {"Vzz_1e21_V_per_m2": 1.76, "asymmetry": 0.16, "isotope": "137Ba", "quadrupole_coupling_size_MHz": 10.0, "highest_NQR_line_MHz": 5.04}, "Ba2": {"Vzz_1e21_V_per_m2": 1.24, "asymmetry": 0.98, "isotope": "137Ba", "quadrupole_coupling_size_MHz": 7.1, "highest_NQR_line_MHz": 4.08}, "Ba3": {"Vzz_1e21_V_per_m2": 5.49, "asymmetry": 0.96, "isotope": "137Ba", "quadrupole_coupling_size_MHz": 31.3, "highest_NQR_line_MHz": 17.9}, "In": {"Vzz_1e21_V_per_m2": -6.14, "asymmetry": 0.21, "isotope": "115In", "quadrupole_coupling_size_MHz": 115, "highest_NQR_line_MHz": 19.0}, "Al": {"Vzz_1e21_V_per_m2": -0.38, "asymmetry": 0.81, "Vzz_axis": "along c (towards a neighbouring In)", "isotope": "27Al", "quadrupole_coupling_size_MHz": 1.35, "highest_NQR_line_MHz": 0.368}, "Ge1": {"Vzz_1e21_V_per_m2": 3.33, "asymmetry": 0.7, "isotope": "73Ge", "quadrupole_coupling_size_MHz": 15.8, "highest_NQR_line_MHz": 2.52}, "Ge2": {"Vzz_1e21_V_per_m2": -4.75, "asymmetry": 0.53, "isotope": "73Ge", "quadrupole_coupling_size_MHz": 22.5, "highest_NQR_line_MHz": 3.66}}}, "structure": {"cell": {"a": 4.43, "b": 5.176, "c": 20.357}, "sites": [["Ba", "2a", 0, 0, 0], ["Ba", "2a", 0, 0, 0.369], ["Ba", "2b", 0, 0.5, 0.6824], ["In", "2b", 0, 0.5, 0.2474], ["Al", "2b", 0, 0.5, 0.1158], ["Ge", "2a", 0, 0, 0.5485], ["Ge", "2a", 0, 0, 0.8256]], "relaxed_in": "r²SCAN", "starting_structure": "a calculated one from the Open Quantum Materials Database"}, "ground_state": {"method": "r²SCAN", "program": "dft", "energy_above_hull_meV_per_atom": 17, "magnetic_order": "none"}, "notes_on_the_results": {"notes": ["By Löwdin's projections, Al's p orbital along the axis of Vzz holds 0.71 electrons, and the two across it 0.72 each on average. These counts move charge from anions to cations, so they compare only between sites with like neighbours, and to about 0.03 electron. In our tests an imbalance of under 0.2 electron followed the gradient poorly.", "At Ba1, Ba2, Ba3, In, Ge1 and Ge2, a coarser mesh of k-points may change the gradient by up to a quarter, or by 0.04 × 10²¹ V/m² where it is small.", "Where the asymmetry is near 1, Vzz's sign and axis say little."]}, "run_times": {"this_property": ["r²SCAN single point with electric field gradients, 2 runs (7 atoms): 16 s (784 k-points) and 28 s (1,728 k-points) on 16 vCPUs (AMD EPYC).", "r²SCAN single point (7 atoms, 400 k-points): 49 s on 4 vCPUs (AMD EPYC).", "Together these used 15 vCPU-minutes."]}}